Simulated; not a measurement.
{"formula": "SrPb2UO8", "space_group": "Cmmm", "property": "effective masses", "method": {"name": "r²SCAN without spin–orbit coupling or phonons, as the bare bands' conductivity masses, averaged over each edge's carriers at 300 K", "program": "The DFT code and BoltzTraP2 26.3.1", "known_error": "We have no test on f bands, whose masses depend strongly on the functional."}, "notes": ["A carrier's mass is the harmonic mean over directions.", "The distance to the next band is the least at one k-point, among the states within 0.1 eV of the edge.", "In reality an actinide's 5f bands are much changed by spin–orbit coupling and by correlation, which are left out, so the figures for any edge that is made of them are only a rough guide.", "Coordinates of k are in the reciprocal axes of the conventional cell.", "The remaining notes are on the crystal's structure and ground state.", "Where empty 5f levels set the gap, that in r²SCAN can be far narrower than a hybrid functional's, and we haven't tested it against measurement.", "With spin–orbit coupling a gap in r²SCAN is usually too narrow, so it needn't be nearer the real one than the gap without."], "values": {"electron_mass_mₑ": 0.78, "electron_masses_by_direction_mₑ": {"along c": 0.45, "along b": 0.81, "along a": 2.7}, "electron_density_of_states_mass_mₑ": 1.5, "effective_density_of_conduction_states_at_300_K_per_cm3": 4.5e+19, "conduction_bottom_at": "near k = (0.41, 0, 0)", "distance_to_the_next_conduction_band_eV": 0.62, "hole_mass_mₑ": 1.2, "hole_masses_by_direction_mₑ": {"along b": 0.45, "along c": 8.4, "along a": 14}, "hole_density_of_states_mass_mₑ": 6.1, "effective_density_of_valence_states_at_300_K_per_cm3": 3.8e+20, "valence_top_at": "Γ", "distance_to_the_next_valence_band_eV": 0.01}, "structure": {"cell": {"a": 7.231, "b": 7.432, "c": 6.866}, "sites": [["Sr", "2a", 0, 0, 0], ["Pb", "4l", 0, 0.5, 0.2504], ["U", "2d", 0, 0, 0.5], ["O", "4i", 0, 0.322, 0], ["O", "4j", 0, 0.3079, 0.5], ["O", "8o", 0.1926, 0, 0.2907]], "relaxed_in": "r²SCAN", "starting_structure": "a calculated one from the Alexandria database"}, "ground_state": {"method": "r²SCAN", "program": "dft", "energy_above_hull_meV_per_atom": 112, "magnetic_order": "none"}, "notes_on_the_results": {"notes": ["The valence band comes within 0.02 eV of its top at a point near k = (0.41, 0, 0) too."]}, "run_times": {"this_property": ["r²SCAN single point with band energies, 2 runs (12 atoms, 60 k-points): 6 s (bands at 2 k-points) and 13 s (bands at 62 k-points) on 4 vCPUs (Intel Xeon).", "r²SCAN single point with band energies, 5 runs (12 atoms, 60 k-points): from 6 s (bands at 167 k-points) to 19 s (bands at 277 k-points) on 16 vCPUs (Intel Xeon), summing to 62 s.", "BoltzTraP2, band interpolation and Boltzmann transport (12 atoms, 5 bands, 737 irreducible k-points): 35 s on 4 vCPUs (AMD EPYC).", "Together these used 20 vCPU-minutes."]}}